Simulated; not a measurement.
{"formula": "HfZr2B6", "space_group": "P6/mmm", "property": "relaxed structure and formation energy", "method": {"name": "r²SCAN", "program": "dft", "known_error": "On alloys and other crystals with few anions or none in our tests, it missed measured formation enthalpies by 0.05 eV per atom and volumes by 1.5% on average. Its competing phases and elements may have used any of our builds. Put on one zero, their energies agreed within 0.13 meV per atom in nine of ten, but about one magnetic run in fifty ended in another state."}, "notes": ["A learned potential took the relaxation's first steps, and DFT finished it. No distortion of lower symmetry was looked for, except any that an order of spins or orbitals brings, so the crystal may be unstable against one.", "The values with spin–orbit coupling rest on a further run, with no atom moved. All the others leave it out.", "The hull is built from a list of measured and predicted phases of these elements, in the same method. Most of those were relaxed by a learned potential and then loosely by DFT, which in a few left the potential's cell as it was.", "In our tests the cohesive energies of 22 transition metals missed by 0.4 eV per atom on average, and a compound carries its elements' errors in proportion.", "The states at the Fermi level are averaged over about 0.1 eV.", "The formation energy is relative to hcp Hf, ω-Zr (lower in r²SCAN than its usual form) and α-rhombohedral B.", "Our list of phases has no other structure of this formula, so none was compared."], "structure": {"cell": {"a": 5.469, "c": 3.527}, "sites": [["Hf", "1a", 0, 0, 0], ["Zr", "2c", "1/3", "2/3", 0], ["B", "6k", 0.332, 0, 0.5]], "relaxed_in": "r²SCAN", "before_relaxation": {"source": "a calculated one from the Alexandria database", "space_group": "P6/mmm", "cell": {"a": 5.479, "c": 3.542}, "sites": [["Hf", "1a", 0, 0, 0], ["Zr", "2c", "1/3", "2/3", 0], ["B", "6k", 0.3319, 0, 0.5]]}}, "values": {"formation_energy_eV_per_atom": -1.065, "energy_above_hull_meV_per_atom": 1, "cohesive_energy_eV_per_atom": 7.16, "band_gap_eV": 0.0, "states_at_fermi_level_per_eV_per_atom": 0.08, "unenhanced_sommerfeld_coefficient_mJ_per_K2_per_mol_of_atoms": 0.2, "density_g_per_cm3": 7.74, "volume_Å3_per_atom": 10.15, "magnetic_order": "none", "formation_energy_with_spin_orbit_eV_per_atom": -1.064, "band_gap_with_spin_orbit_eV": 0.0, "states_at_fermi_level_with_spin_orbit_per_eV_per_atom": 0.08, "dimensions_of_bonding": 3, "is_polar": false, "nearest_neighbours_Å": {"B–B": 1.82, "Hf–B": 2.53, "Zr–B": 2.54}, "neighbours": {"Hf": "12 B at 2.53 Å, 6 Zr at 3.16 Å and 2 Hf at 3.53 Å", "Zr": "12 B at 2.54 Å, 5 Zr (3 at 3.16 and 2 at 3.53 Å) and 3 Hf at 3.16 Å", "B": "3 B (2 at 1.82 and 1 at 1.84 Å), 2 Hf at 2.53 Å and 4 Zr at 2.54 Å"}, "lowest_mixture_of_other_formulas": [{"formula": "ZrB2", "space_group": "P6/mmm", "share_of_atoms": 0.667, "formation_energy_eV_per_atom": -1.063, "structure_is_from": "the Materials Project"}, {"formula": "HfB2", "space_group": "P6/mmm", "share_of_atoms": 0.333, "formation_energy_eV_per_atom": -1.07, "structure_is_from": "the Materials Project"}], "energy_above_that_mixture_meV_per_atom": 1}, "notes_on_the_results": {"notes": ["The relaxed crystal is itself among the listed phases, one from Alexandria.", "No lower state came from starting with parallel spins.", "Its electrons could fill whole bands, but these overlap the next by at least 1.44 eV."]}, "run_times": {"relaxation_and_ground_state": ["The learned potential PET-MAD, first guess at the structure, which DFT may not use (9 atoms): 13 s on 4 vCPUs (AMD EPYC).", "r²SCAN single point, 5 runs (9 atoms): from 5 s (490 k-points, light settings) to 12 s (490 k-points, spin-polarised, light settings) on 4 vCPUs (AMD EPYC), summing to 38 s.", "r²SCAN relaxation (9 atoms, 539 k-points, 5 steps): 13 s on 4 vCPUs (AMD EPYC).", "r²SCAN single point with band energies (9 atoms, 539 k-points, bands at 204 k-points): 10 s on 4 vCPUs (AMD EPYC).", "r²SCAN single point with density of states (9 atoms, 216 k-points, 1,728-point k-mesh for the density of states): 10 s on 4 vCPUs (AMD EPYC).", "r²SCAN+SOC single point with density of states (9 atoms, 216 k-points, 1,728-point k-mesh for the density of states): 13 s on 16 vCPUs (AMD EPYC).", "Together these used 9.1 vCPU-minutes."]}}